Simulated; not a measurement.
{"formula": "Nb2CuC", "space_group": "P6_3/mmc", "property": "phonon-limited electrical resistivity", "method": {"name": "An attempt at harmonic phonons and their coupling to the electrons by linear response in r²SCAN, without spin–orbit coupling", "program": "dft", "known_error": "In our tests, several metals that have been made had an imaginary phonon in PBEsol, and of the 48 that didn't, three had one in r²SCAN."}, "structure": {"cell": {"a": 3.132, "c": 13.15}, "sites": [["Nb", "4f", "1/3", "2/3", 0.5923], ["Cu", "2c", "1/3", "2/3", 0.25], ["C", "2a", 0, 0, 0]], "relaxed_in": "r²SCAN", "starting_structure": "a calculated one from the Open Quantum Materials Database"}, "values": {"resistivity_300K_microohm_cm": null}, "ground_state": {"method": "r²SCAN", "program": "dft", "energy_above_hull_meV_per_atom": 200, "magnetic_order": "none"}, "notes_on_the_results": {"notes": ["No value is given. In r²SCAN it has an imaginary harmonic phonon, of 5.2i meV at q = (0.25, 0, 0) in the reciprocal axes of the cell that is given. The crystal may distort, or be held by its atoms' own motion, or the functional may be wrong. In that phonon, Cu has 66% of the atoms' mean square displacement, Nb 22% and C 12%. That displacement is 71% in the plane of a and b and 29% along c. Of the mean square motion between Cu and its nearest neighbours (Nb), 8% is along the bonds and the rest across them."]}, "run_times": {"this_property": ["r²SCAN single point, 2 runs (8 atoms): 9 s (128 k-points) and 21 s (1,024 k-points) on 4 vCPUs (Intel Xeon).", "r²SCAN relaxation (8 atoms, 432 k-points, 3 steps): 16 s on 4 vCPUs (Intel Xeon).", "r²SCAN DFPT electron–phonon coupling with its ground state, Boltzmann resistivity and Eliashberg equations, stopped early after an imaginary phonon (8 atoms, 432 k-points, 16-point q-mesh): 1.9 min on 60 vCPUs (Intel Xeon).", "Together these used 2.0 vCPU-hours."]}}